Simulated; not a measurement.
{"formula": "C11H11F3N2O4S", "space_group": "P-1", "property": "orbital make-up of the electronic states", "method": {"name": "r²SCAN+rVV10, with Löwdin's projections of the states", "program": "our DFT code", "known_error": "In our tests on 61 crystals, our DFT code and VASP agreed within 0.05 eV on a centre and 1 point on a share nine times in ten, but another choice of orbitals often changes a share by 10 to 60% of itself, and typically moves a centre by 0.1 eV, or by 0.3 for an early metal's d and 0.7 for a metal's p."}, "notes": ["Our DFT code projects the states on free atoms' orbitals, made orthogonal by Löwdin's method, and our own script averages over energy, so counts and shares are approximate.", "A shell's centre is the mean energy of the middle 80% of its filled states, over all its element's atoms, and its marks are the means around their 10% and 90% points. Its count includes its share of the bonds, so a formally empty shell has one too.", "Energies are from the valence-band top, and states are counted down to −12 eV. A shell may have gaps between its marks, so its centre is a mean and needn't be a level. Weight in a distant band can pull a mark far out, and the centre too.", "The shares of the highest filled and the lowest empty state are means over any states that are degenerate with them. Those within 0.3 eV can differ, since a flatter band nearby can outweigh that state.", "The rest of the states lies in shells that aren't named, such as most elements' outer s, or in no orbital, as between the atoms.", "The remaining notes are on the crystal's structure and ground state.", "In a crystal of molecules, the gap in r²SCAN+rVV10 was typically 35 to 45% narrower than by G₀W₀ in our tests."], "caution": "The crystal's structure or ground state is in some doubt; see the notes after the results.", "values": {"filled_shells": {"C 2p": {"electrons_per_atom": 2.7, "centre_eV": -5.47, "lower_mark_eV": -10.3, "upper_mark_eV": -1.5}, "H 1s": {"electrons_per_atom": 0.6, "centre_eV": -6.67, "lower_mark_eV": -11.0, "upper_mark_eV": -3.4}, "O 2p": {"electrons_per_atom": 4.7, "centre_eV": -4.25, "lower_mark_eV": -7.8, "upper_mark_eV": -2.0}, "N 2p": {"electrons_per_atom": 3.3, "centre_eV": -7.2, "lower_mark_eV": -11.3, "upper_mark_eV": -1.9}, "S 3p": {"electrons_per_atom": 1.4, "centre_eV": -7.3, "lower_mark_eV": -10.9, "upper_mark_eV": -5.6}, "F 2p": {"electrons_per_atom": 5.1, "centre_eV": -7.03, "lower_mark_eV": -10.5, "upper_mark_eV": -5.1}}, "shares_within_0.3_eV_of_the_valence_band_top_percent": {"C 2p": 66, "O 2p": 19, "N 2p": 12, "H 1s": 2, "the rest": 1}, "shares_within_0.3_eV_of_the_conduction_band_bottom_percent": {"C 2p": 63, "N 2p": 29, "O 2p": 3, "H 1s": 1, "the rest": 4}, "shares_of_the_highest_filled_state_percent": {"C 2p": 65, "O 2p": 21, "N 2p": 11, "H 1s": 2, "the rest": 1}, "shares_of_the_lowest_empty_state_percent": {"C 2p": 62, "N 2p": 29, "O 2p": 3, "H 1s": 1, "the rest": 4}}, "structure": {"cell": {"a": 5.932, "b": 10.158, "c": 11.248, "alpha": 75.42, "beta": 86.46, "gamma": 91.06}, "sites": [["C", "2i", -0.0022, 0.1555, 0.311], ["C", "2i", 0.0697, 0.9824, 0.6531], ["C", "2i", 0.0653, 0.9213, 0.3105], ["C", "2i", 0.1425, 0.8471, 0.994], ["C", "2i", 0.1959, 0.1971, 0.2396], ["C", "2i", 0.2644, 0.9642, 0.2389], ["C", "2i", 0.3085, 0.9367, 0.9255], ["C", "2i", 0.3523, 0.1495, 0.5561], ["C", "2i", 0.3547, 0.4755, 0.6642], ["C", "2i", 0.3334, 0.1017, 0.2024], ["C", "2i", 0.4587, 0.8582, 0.8738], ["H", "2i", -0.0043, 0.8611, 0.0501], ["H", "2i", 0.0164, 0.8143, 0.3367], ["H", "2i", 0.11, 0.7713, 0.661], ["H", "2i", 0.1043, 0.6323, 0.026], ["H", "2i", 0.2416, 0.2168, 0.496], ["H", "2i", 0.2417, 0.3049, 0.2124], ["H", "2i", 0.3232, 0.0449, 0.9149], ["H", "2i", 0.3686, 0.1831, 0.6401], ["H", "2i", 0.3674, 0.8888, 0.2109], ["H", "2i", 0.443, 0.64, 0.896], ["H", "2i", 0.517, 0.1489, 0.5086], ["O", "2i", 0.119, 0.4752, 0.8689], ["O", "2i", 0.2676, 0.012, 0.5853], ["O", "2i", 0.3372, 0.2739, 0.8606], ["O", "2i", 0.5297, 0.4882, 0.8655], ["N", "2i", 0.1885, 0.7223, 0.9834], ["N", "2i", 0.3778, 0.7286, 0.9106], ["S", "2i", 0.3312, 0.4207, 0.8337], ["F", "2i", 0.1753, 0.4325, 0.6163], ["F", "2i", 0.3713, 0.6115, 0.626], ["F", "2i", 0.4595, 0.5747, 0.379]], "relaxed_in": "r²SCAN+rVV10", "starting_structure": "a measured one from the Crystallography Open Database"}, "ground_state": {"method": "r²SCAN+rVV10", "program": "our DFT code", "energy_above_hull_meV_per_atom": 292, "magnetic_order": "none"}, "notes_on_the_results": {"notes": ["What a shell has below the lowest energy that is counted, as in the 2s bands of N, O and F, is left out, so its count can be short. That limit may run through a band here, so the marks and centres of C 2p, H 1s, N 2p, S 3p and F 2p may depend on it.", "The remaining notes are on the crystal's structure and ground state.", "Its volume ends 10% smaller and its cell's a ends 6% shorter than in the measured structure from which it began. The calculation leaves out thermal and zero-point expansion."]}, "run_times": {"this_property": ["Our DFT code, r²SCAN+rVV10 single point with density of states (64 atoms, 45 k-points, 300-point k-mesh for the density of states): 2.9 min on 16 vCPUs (AMD EPYC)."]}}